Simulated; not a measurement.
{"formula": "CaLa2Zn2", "space_group": "Cmcm", "property": "magnetic ground state among collinear orders", "method": {"name": "r²SCAN", "program": "dft", "known_error": "On metals with no moment on V to Ni or in an f shell in our tests, it told rightly whether a magnet has a net moment or is an antiferromagnet in 4 of 7, gave moments to 7 of 18 that have no magnetic order, and made weak magnets' moments several times too large. Its competing phases and elements may have used any of our builds. Put on one zero, their energies agreed within 0.13 meV per atom in nine of ten, but about one magnetic run in fifty ended in another state."}, "structure": {"cell": {"a": 3.688, "b": 28.475, "c": 5.353}, "sites": [["Ca", "4c", 0, 0.14, 0.25], ["La", "4c", 0, 0.7714, 0.25], ["La", "4c", 0, 0.954, 0.25], ["Zn", "4c", 0, 0.3614, 0.25], ["Zn", "4c", 0, 0.5487, 0.25]], "relaxed_in": "r²SCAN", "starting_structure": "a calculated one from the Alexandria database"}, "values": {"magnetic_order": "none", "kind_of_order_is_decided_in_this_method": true, "net_moment_μB_per_formula_unit": 0.0}, "ground_state": {"method": "r²SCAN", "program": "dft", "energy_above_hull_meV_per_atom": 50}, "notes_on_the_results": {"notes": ["No lower state came from starting with parallel or opposed spins."]}}